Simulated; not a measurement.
{"material": "amorphous SiO₂/largely crystalline HfO₂ with an oxide layer of Mo", "family": "dipole layers between amorphous silica and largely crystalline hafnia", "design": {"dopant": "Mo", "codopant": null, "share": 50}, "added_cations_1e14_per_cm2": {"Mo": 7.26}, "method": "Learned potentials made this structure. NEP89 quenched the two films, and PET-MAD relaxed them, and then, with every mass set to 25 u, melted the middle of the stack at 5000 K, held it at 3200 K for 4.5 ps, cooled it to 1400 K in 9 ps and then to 100 K, and relaxed it. r²SCAN at 500 eV (PAW, Γ point, dipole correction) then relaxed it for up to 12 steps, towards 0.12 eV/Å. Atoms tagged 0 stayed where the potentials put them, and those tagged 2 moved as one body. The undoped stacks' and crystalline oxides' values were calculated beforehand in the DFT code, with the same PAW files. A threshold shift is the vacuum step of a blank, which is the same stack with a layer of HfO₂, less this stack's.", "check_against_measurements": "This method missed its check: for six elements, differences between mean shifts were 0.32 V off, where 0.25 was allowed and predicting no change gives 0.44. That supports a large change's direction, and not its size. The other quantities are unchecked. No measured shift was compared for Mo.", "limits": "There is no silicon channel, gate metal or fixed charge, and the layer was put at the interface by hand. The potentials have no explicit long-range electrostatics. PET-MAD's energies favour large dipoles more than r²SCAN's do, so it probably exaggerates differences between layers. The slab's free faces can set its gap. The melt's height is fixed by an assumed volume for each oxide, which the added thickness mostly repeats.", "note": "This is one small glass. Its step scatters from glass to glass by 0.6 to 1.2 V, depending on the layer, so only the mean of many is a prediction. A state's shares are as the DFT code divides it among the atoms, and another division would give other shares.", "zero_of_the_shifts": "The blank only adds HfO₂ to HfO₂, which should shift nothing, yet its vacuum step lies 0.26 ± 0.05 V from that of the stack with no layer, for an unknown cause. So the zero of these shifts is unsure by about that much, and those from the blank were mostly more negative than the measured ones. This layer's mean shift is negative from the blank and positive from the stack with no layer, so the calculation doesn't show which way it moves a threshold.", "threshold_shift_of_all_cells_V": {"mean": -0.252, "standard_error": 0.083, "cells": 124, "mean_from_the_stack_with_no_layer": 0.008}, "r2SCAN": {"vacuum_step_hafnia_less_silica_eV": -3.294, "slab_gap_eV": 1.108, "highest_filled_state_shares": {"O": 0.97, "Si": 0.01, "Hf": 0.0, "Mo": 0.02}, "lowest_empty_state_shares": {"O": 0.37, "Si": 0.0, "Hf": 0.04, "Mo": 0.6}, "threshold_shift_V": 1.37, "largest_force_left_eV_per_angstrom": 0.118, "dopants": {"Mo": {"effective_coordination_number": 4.14, "oxygen_bond_angstrom": 1.798, "share_of_its_oxygens_on_Si": 0.07, "share_of_its_oxygens_on_Hf": 0.43}}, "Si_O_Si_bridges": 47, "oxygens_on_one_Si": 2, "O_O_bonds": 0}, "structure_from_the_learned_potentials": {"cell_angstrom": [10.5, 10.5, 31.0], "elements": "O O O O O Si O Si O O O O Si O Si O Si O Si O O O O Si O Si Si Si O Si O O O Si O Si Si O Si Si O O Si O O Si O Si O O O O O O O Si Si O O O O Si O O O O O O Si O O Si O O O O Hf O Hf Hf Hf Hf O O O O O O O Hf O O O O O O Hf O Hf Hf O O O O O O Hf O O O O Hf O Hf O O O Hf O Hf O O O O Hf O O O O O Hf Hf Hf O O Hf Hf O O Hf O Hf Hf Hf O O O O O Mo O Mo O O Mo O O O O O Mo Mo O O O Mo O O O O O O Mo O O Mo", "tags": "11101000101010011001111111101001000111111101001000110011101000000100001011211122222121222121112122121111212211212121222222112212221211111211211211111111111111111111111111111111", "positions_angstrom": [[3.936, 2.053, 10.176], [2.605, 7.848, 10.1], [5.211, 7.781, 10.443], [7.817, 4.798, 8.087], [0.355, 4.278, 12.1], [1.522, 1.25, 6.336], [5.402, 3.393, 7.83], [4.64, 0.647, 6.468], [10.208, 1.553, 11.801], [2.52, 8.545, 5.516], [4.125, 4.753, 9.845], [1.077, 5.396, 6.817], [4.336, 0.621, 9.515], [9.558, 6.74, 8.048], [8.636, 4.002, 6.931], [9.488, 0.95, 9.355], [3.779, 7.754, 11.229], [3.071, 0.876, 6.222], [10.462, 2.067, 8.69], [5.296, 10.437, 10.624], [4.067, 7.832, 20.015], [7.433, 6.854, 9.419], [4.22, 1.126, 12.674], [9.667, 5.373, 11.938], [6.837, 2.899, 11.969], [9.091, 8.35, 12.113], [4.908, 10.243, 12.204], [1.106, 8.886, 6.234], [6.12, 5.596, 11.405], [4.436, 5.568, 5.835], [0.708, 10.421, 5.774], [0.648, 2.955, 9.852], [4.964, 9.688, 5.834], [10.241, 6.297, 6.629], [1.336, 2.779, 5.731], [7.702, 0.113, 13.064], [4.572, 5.083, 11.373], [9.841, 9.354, 11.028], [3.674, 2.344, 11.776], [9.402, 0.441, 10.895], [3.644, 6.304, 11.931], [9.291, 5.248, 10.348], [2.011, 4.146, 6.363], [8.802, 9.427, 13.339], [1.316, 8.785, 7.86], [4.153, 4.334, 8.315], [2.104, 2.412, 12.043], [5.995, 3.208, 6.306], [0.04, 7.7, 5.851], [4.352, 5.691, 7.456], [9.974, 6.965, 12.234], [7.905, 0.481, 11.484], [7.597, 3.036, 6.2], [9.241, 5.176, 5.962], [2.972, 10.259, 9.344], [0.685, 2.821, 11.465], [6.599, 7.028, 10.767], [9.753, 3.099, 7.672], [7.584, 7.842, 11.754], [5.626, 4.54, 5.441], [3.855, 8.33, 7.755], [4.02, 8.399, 6.126], [4.667, 7.1, 5.389], [5.421, 1.825, 5.702], [1.115, 1.322, 7.882], [6.195, 10.013, 13.152], [2.792, 3.655, 7.716], [5.012, 0.698, 8.052], [2.661, 8.774, 8.778], [3.067, 4.83, 5.321], [4.31, 3.755, 12.221], [8.626, 5.834, 9.017], [5.752, 0.13, 21.982], [9.186, 8.271, 18.503], [2.257, 1.903, 25.677], [1.063, 5.198, 14.851], [3.998, 9.313, 21.563], [9.343, 8.125, 21.556], [7.507, 8.3, 25.25], [2.256, 5.714, 24.155], [0.507, 8.301, 25.253], [0.507, 3.05, 25.252], [7.507, 6.827, 23.862], [9.311, 0.138, 22.012], [0.506, 9.552, 23.668], [7.34, 7.343, 20.225], [0.507, 1.579, 23.863], [5.758, 7.155, 25.676], [0.507, 4.302, 23.67], [7.542, 9.152, 21.57], [9.255, 9.594, 25.624], [2.295, 8.098, 21.826], [2.207, 5.358, 22.064], [4.036, 5.402, 20.333], [9.256, 1.903, 25.676], [2.242, 2.864, 21.758], [4.008, 8.3, 25.254], [7.506, 1.578, 23.862], [5.795, 1.37, 20.27], [5.756, 5.714, 24.154], [7.557, 10.457, 20.113], [5.697, 8.09, 21.79], [6.572, 4.096, 17.152], [7.529, 9.518, 16.299], [2.256, 7.154, 25.679], [9.12, 5.412, 21.758], [5.756, 0.465, 24.152], [9.257, 7.153, 25.678], [0.577, 10.454, 20.033], [5.826, 5.528, 22.045], [4.005, 4.3, 23.671], [0.578, 9.213, 21.628], [7.506, 9.551, 23.667], [2.297, 6.555, 20.416], [4.005, 9.55, 23.669], [2.284, 8.871, 17.699], [2.254, 9.595, 25.627], [2.256, 0.465, 24.153], [0.507, 6.828, 23.863], [9.257, 0.465, 24.151], [5.756, 1.904, 25.677], [5.756, 4.346, 25.629], [7.953, 1.443, 13.982], [9.26, 2.852, 21.81], [7.506, 3.05, 25.253], [4.007, 1.578, 23.864], [6.565, 4.963, 19.89], [4.006, 6.826, 23.866], [7.504, 4.301, 23.669], [2.254, 4.345, 25.63], [7.518, 3.977, 21.514], [9.257, 5.714, 24.154], [0.371, 9.319, 18.303], [8.706, 5.295, 18.684], [0.487, 2.517, 19.975], [2.357, 1.42, 20.292], [4.016, 3.878, 21.611], [9.256, 4.343, 25.626], [2.265, 0.171, 21.994], [9.223, 1.366, 20.346], [5.757, 9.596, 25.626], [0.468, 3.988, 21.514], [9.481, 6.726, 19.978], [4.007, 3.049, 25.254], [8.519, 4.816, 12.928], [9.049, 4.277, 15.535], [5.415, 6.539, 18.465], [5.792, 2.863, 21.82], [0.632, 1.605, 15.808], [10.48, 5.028, 16.126], [7.471, 6.8, 16.859], [8.852, 8.111, 16.295], [4.0, 0.087, 20.05], [9.762, 0.934, 18.15], [7.527, 3.272, 13.456], [5.073, 8.991, 17.722], [2.066, 1.25, 18.139], [8.89, 7.413, 14.777], [10.253, 9.262, 16.347], [0.598, 5.414, 20.076], [3.609, 7.627, 17.593], [5.97, 10.319, 16.939], [10.224, 6.662, 16.86], [7.565, 2.507, 20.021], [4.054, 2.561, 20.012], [5.602, 6.639, 20.445], [3.852, 8.992, 12.28], [5.076, 0.393, 15.647], [6.25, 3.778, 14.415], [0.769, 7.917, 19.836], [0.659, 3.824, 17.451], [6.035, 1.106, 18.16], [0.605, 1.987, 17.439], [2.662, 6.31, 18.331], [3.754, 7.198, 15.987], [7.012, 5.462, 17.997]]}, "structure_after_r2SCAN": {"cell_angstrom": [10.5, 10.5, 31.0], "elements": "O O O O O Si O Si O O O O Si O Si O Si O Si O O O O Si O Si Si Si O Si O O O Si O Si Si O Si Si O O Si O O Si O Si O O O O O O O Si Si O O O O Si O O O O O O Si O O Si O O O O Hf O Hf Hf Hf Hf O O O O O O O Hf O O O O O O Hf O Hf Hf O O O O O O Hf O O O O Hf O Hf O O O Hf O Hf O O O O Hf O O O O O Hf Hf Hf O O Hf Hf O O Hf O Hf Hf Hf O O O O O Mo O Mo O O Mo O O O O O Mo Mo O O O Mo O O O O O O Mo O O Mo", "tags": "11101000101010011001111111101001000111111101001000110011101000000100001011211122222121222121112122121111212211212121222222112212221211111211211211111111111111111111111111111111", "positions_angstrom": [[3.931, 2.04, 10.183], [2.595, 7.821, 10.083], [5.201, 7.77, 10.46], [7.817, 4.798, 8.087], [0.353, 4.269, 12.119], [1.522, 1.25, 6.336], [5.402, 3.393, 7.83], [4.64, 0.647, 6.468], [10.168, 1.56, 11.831], [2.52, 8.545, 5.516], [4.106, 4.749, 9.848], [1.077, 5.396, 6.817], [4.335, 0.614, 9.51], [9.558, 6.74, 8.048], [8.636, 4.002, 6.931], [9.504, 0.939, 9.389], [3.758, 7.731, 11.216], [3.071, 0.876, 6.222], [10.462, 2.067, 8.69], [5.287, 10.421, 10.625], [3.61, 6.668, 20.482], [7.416, 6.847, 9.4], [4.208, 1.107, 12.679], [9.63, 5.328, 11.975], [6.808, 2.831, 11.953], [9.071, 8.302, 12.154], [4.863, 10.212, 12.189], [1.106, 8.886, 6.234], [6.112, 5.574, 11.397], [4.436, 5.568, 5.835], [0.708, 10.421, 5.774], [0.631, 2.952, 9.866], [4.964, 9.688, 5.834], [10.241, 6.297, 6.629], [1.336, 2.779, 5.731], [7.644, -0.005, 13.074], [4.563, 5.066, 11.37], [9.859, 9.332, 11.118], [3.659, 2.327, 11.775], [9.403, 0.414, 10.923], [3.641, 6.288, 11.94], [9.252, 5.268, 10.386], [2.011, 4.146, 6.363], [8.722, 9.299, 13.428], [1.316, 8.785, 7.86], [4.153, 4.334, 8.315], [2.086, 2.381, 12.047], [5.995, 3.208, 6.306], [0.04, 7.7, 5.851], [4.352, 5.691, 7.456], [9.918, 6.908, 12.362], [7.902, 0.389, 11.511], [7.597, 3.036, 6.2], [9.241, 5.176, 5.962], [2.969, 10.252, 9.359], [0.669, 2.81, 11.474], [6.588, 7.004, 10.75], [9.753, 3.099, 7.672], [7.582, 7.804, 11.735], [5.626, 4.54, 5.441], [3.855, 8.33, 7.755], [4.02, 8.399, 6.126], [4.667, 7.1, 5.389], [5.421, 1.825, 5.702], [1.115, 1.322, 7.882], [6.129, 9.922, 13.15], [2.792, 3.655, 7.716], [5.012, 0.698, 8.052], [2.661, 8.774, 8.778], [3.067, 4.83, 5.321], [4.291, 3.74, 12.222], [8.626, 5.834, 9.017], [5.256, -1.062, 22.443], [8.826, 7.08, 18.903], [1.759, 0.692, 26.144], [1.031, 4.039, 15.385], [3.504, 8.142, 22.028], [8.864, 6.967, 22.021], [7.009, 7.089, 25.716], [1.758, 4.503, 24.621], [0.009, 7.09, 25.719], [0.009, 1.839, 25.719], [7.009, 5.616, 24.328], [8.804, -1.04, 22.468], [0.008, 8.341, 24.134], [6.859, 6.288, 20.648], [0.01, 0.368, 24.329], [5.26, 5.944, 26.143], [0.009, 3.091, 24.136], [7.054, 7.997, 22.014], [8.757, 8.383, 26.09], [1.818, 6.916, 22.312], [1.729, 4.162, 22.518], [3.577, 4.252, 20.809], [8.758, 0.692, 26.142], [1.712, 1.68, 22.225], [3.51, 7.089, 25.72], [7.008, 0.367, 24.328], [5.28, 0.228, 20.737], [5.258, 4.503, 24.621], [7.044, 9.315, 20.563], [5.209, 6.885, 22.283], [6.223, 3.099, 17.466], [7.064, 8.532, 16.999], [1.758, 5.943, 26.145], [8.618, 4.229, 22.228], [5.258, -0.746, 24.618], [8.759, 5.942, 26.144], [0.057, 9.322, 20.492], [5.359, 4.342, 22.497], [3.507, 3.089, 24.138], [0.1, 8.057, 22.079], [7.008, 8.34, 24.133], [1.818, 5.394, 20.883], [3.507, 8.339, 24.135], [1.777, 7.654, 18.11], [1.756, 8.384, 26.093], [1.758, -0.746, 24.619], [0.009, 5.617, 24.33], [8.759, -0.746, 24.618], [5.258, 0.693, 26.143], [5.258, 3.135, 26.095], [7.846, 1.325, 13.982], [8.749, 1.678, 22.277], [7.008, 1.839, 25.719], [3.509, 0.367, 24.33], [6.169, 3.914, 20.306], [3.508, 5.616, 24.332], [7.006, 3.09, 24.136], [1.756, 3.134, 26.096], [7.012, 2.833, 21.954], [8.759, 4.503, 24.62], [-0.071, 8.21, 18.729], [8.262, 4.296, 19.011], [-0.036, 1.415, 20.421], [1.834, 0.267, 20.74], [3.49, 2.707, 22.071], [8.758, 3.132, 26.092], [1.753, -1.012, 22.455], [8.71, 0.218, 20.8], [5.259, 8.385, 26.092], [-0.056, 2.834, 21.971], [9.004, 5.637, 20.413], [3.509, 1.838, 25.72], [8.521, 4.705, 12.984], [8.88, 3.347, 15.388], [4.956, 5.425, 18.896], [5.28, 1.705, 22.268], [0.081, 0.517, 16.308], [10.155, 3.972, 16.343], [7.019, 5.78, 17.143], [8.368, 7.157, 16.588], [3.479, -1.068, 20.53], [9.213, -0.13, 18.63], [7.482, 3.162, 13.459], [4.491, 7.896, 18.134], [1.505, 0.167, 18.61], [8.171, 6.987, 14.948], [9.751, 8.297, 16.792], [0.093, 4.295, 20.564], [3.143, 6.429, 18.049], [5.426, 9.246, 17.427], [9.698, 5.664, 16.818], [7.054, 1.37, 20.476], [3.525, 1.413, 20.48], [5.138, 5.487, 20.928], [3.789, 8.979, 12.258], [4.663, -0.689, 16.052], [6.214, 3.718, 14.412], [0.328, 6.796, 20.31], [-0.04, 2.784, 17.833], [5.42, 0.045, 18.643], [0.034, 0.935, 17.921], [2.185, 5.127, 18.813], [3.308, 5.947, 16.469], [6.583, 4.479, 18.329]]}, "run_times": ["melt and quench of 2 cells with the learned potential PET-MAD, 64 runs (176 atoms): 2,245 to 7,920 s each on 4 vCPUs (AMD EPYC, Intel Xeon).", "r²SCAN relaxation, 128 runs (176 atoms): 134 to 1,519 s each on 16 vCPUs (AMD EPYC, Intel Xeon).", "HSE06 single point, 4 runs (176 atoms): 613 to 1,022 s each on 16 vCPUs (AMD EPYC, Intel Xeon)."]}